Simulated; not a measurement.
{"material": "amorphous Ge₅₀Sb₁₂Te₃₈", "family": "selector and phase-change alloys", "design": {"base": "Ge", "second": "Te", "second_percent": 38, "third": "Sb", "third_percent": 12, "fourth": null, "fourth_percent": 0}, "nominal_atomic_percent": {"Ge": 50.0, "Sb": 12.0, "Te": 38.0}, "method": "One cell of this glass, which learned potentials quenched from the melt and DFT then relaxed. One cell's values scatter about the glass's. The melts were cooled under a load, which was chosen to bring six trial glasses near their measured densities. So fast a quench leaves more disorder than a real glass has, and the composition may really crystallise or unmix. VASP then calculated the cells in r²SCAN+rVV10 at one k-point, without spin. A cell counts as relaxed if no force is over 0.15 eV/Å. A learned potential proposes how the ions follow a strain or a field, and directions in which it slides are pinned. That can leave one cell's modulus a fifth too high. The moduli are Voigt's averages, an upper bound. Neighbours are counted within 0.4 Å of the sum of their covalent radii but not across four-membered rings, and their means are over the atoms. The mean bond length averages each kind of bond's median. The formation energy is from the elements' crystals and molecules, whose runs had their own cutoff and k-meshes, with no correction. The electrons' responses are plain r²SCAN's. The spectrum is of independent electrons on a finer mesh, with the empty bands raised by HSE06's shift. Tauc's line is fitted where α is 100,000 to 400,000 per cm. The index is at 1550 nm, from that spectrum alone. The index leaves out the defects' absorption, below the Tauc gap or under 0.25 eV in r²SCAN. A nearly gapless cell's index can be a fifth from the others'.", "check_against_measurements": {"summary": "Against measurements on chalcogenide films and glasses, this method's mean error, and its root-mean-square error in a change, were: density 3% low and 4% (32 cases, and 1 with no value); Young's modulus 14% low and 20% (32 cases); index 7% high and 11% (18 cases); dielectric constant κ 4% high and 24% (8 cases, and 2 with no value); Tauc gap 22% low and 29% (27 cases). Over amorphous materials of all sorts, they were 1% high and 2% for 50 bond lengths, and 1% high and 13% for 53 coordination numbers. Between like materials the Tauc gap did no better than predicting no change. There were too few cases to judge dielectric constant κ. No formation energy or thermal conductivity was compared.", "properties": {"density": {"bar": "met", "least_change_taken_as_resolved": "10%"}, "Young's modulus": {"bar": "missed, with an error in a change of 20%, against a bar of 13% and 44% for predicting no change", "least_change_taken_as_resolved": "22%"}, "refractive index": {"bar": "missed, with an error in a change of 11%, against a bar of 3.5% and 22% for predicting no change", "least_change_taken_as_resolved": "13%"}, "mean bond length": {"bar": "missed, with an error in a change of 2.7% among films, against a bar of 2% and 22% for predicting no change", "least_change_taken_as_resolved": "4%"}, "mean coordination number": {"bar": "missed, with an error in a change of 13% (15% among films), against a bar of 10% and 69% for predicting no change", "least_change_taken_as_resolved": "17%"}}, "failed": {"Tauc gap, between like materials": "an error in a change of 29%, against a bar of 9% and 24% for predicting no change"}}, "atoms_in_the_cell": {"Ge": 50, "Sb": 12, "Te": 38}, "density_g_per_cm3": 5.522, "youngs_modulus_gpa": 32.137, "mean_coordination": 3.14, "mean_bond_length_angstrom": 2.655, "formation_energy_ev_per_atom": 0.093, "bulk_modulus_gpa": 22.828, "shear_modulus_gpa": 12.699, "failures": [], "structure_from_the_learned_potential": {"cubic_cell_side_angstrom": 14.327, "positions_angstrom": {"Ge": [[6.678, 2.454, 11.987], [5.011, 8.104, 12.578], [12.137, 3.805, 6.934], [6.735, 4.886, 11.435], [14.237, 14.037, 12.015], [11.396, 13.256, 9.474], [4.741, 10.661, 4.396], [12.378, 5.09, 13.527], [9.56, 10.603, 11.373], [9.909, 13.761, 2.61], [3.281, 4.692, 0.289], [5.29, 2.92, 4.24], [7.493, 13.788, 3.017], [5.111, 9.004, 2.438], [2.628, 9.002, 12.084], [4.482, 1.644, 12.742], [0.297, 8.873, 8.752], [5.053, 12.39, 0.115], [6.121, 10.359, 8.893], [7.218, 1.503, 9.757], [13.655, 13.361, 8.392], [12.069, 2.32, 4.212], [8.423, 13.161, 7.504], [2.85, 9.437, 7.457], [8.031, 1.354, 13.745], [8.707, 13.805, 9.884], [0.168, 6.614, 7.568], [10.793, 10.875, 9.268], [6.565, 14.194, 0.772], [11.98, 1.256, 0.185], [11.165, 11.02, 13.199], [12.682, 7.224, 12.219], [2.215, 10.291, 1.403], [13.514, 2.947, 13.585], [6.581, 0.858, 4.79], [2.954, 7.763, 2.339], [10.7, 1.749, 2.17], [7.921, 3.021, 7.868], [1.758, 4.331, 4.458], [13.593, 1.953, 11.351], [8.577, 1.807, 5.816], [3.699, 3.147, 7.746], [11.906, 8.776, 14.028], [8.454, 9.205, 1.781], [13.768, 3.965, 3.043], [9.763, 4.652, 7.34], [12.108, 8.828, 8.874], [12.143, 12.813, 11.813], [12.884, 8.172, 2.016], [9.05, 8.247, 11.447]], "Sb": [[13.142, 13.333, 1.096], [1.371, 13.826, 14.215], [5.921, 13.282, 6.56], [10.538, 0.19, 6.524], [11.126, 8.393, 6.378], [6.087, 9.894, 0.051], [11.368, 12.59, 4.492], [1.069, 2.304, 9.398], [10.321, 0.367, 12.646], [2.624, 3.411, 11.99], [11.064, 2.256, 10.563], [10.934, 6.796, 10.19]], "Te": [[2.472, 5.869, 6.606], [9.488, 7.52, 13.982], [9.379, 4.073, 4.764], [10.154, 4.245, 12.402], [4.289, 4.767, 10.219], [4.707, 1.756, 1.031], [1.013, 2.782, 1.111], [14.06, 1.185, 7.017], [14.069, 11.381, 6.722], [0.79, 7.27, 11.04], [13.564, 4.69, 9.156], [1.471, 8.452, 4.421], [12.765, 6.136, 5.574], [5.898, 5.902, 13.8], [3.864, 5.344, 3.142], [1.065, 11.004, 13.426], [1.644, 6.908, 0.245], [2.436, 11.896, 6.325], [0.132, 10.511, 3.017], [2.915, 1.954, 5.05], [1.444, 13.489, 9.978], [9.422, 12.235, 0.47], [3.519, 10.45, 9.941], [7.347, 11.334, 3.944], [5.923, 4.294, 6.625], [13.588, 14.296, 3.762], [11.807, 5.442, 1.708], [7.358, 11.994, 11.354], [4.929, 0.692, 8.691], [4.105, 13.402, 12.198], [8.52, 2.982, 1.442], [8.941, 10.62, 7.406], [3.45, 12.554, 2.19], [6.638, 8.02, 10.361], [6.991, 7.323, 3.059], [10.74, 9.211, 3.23], [8.793, 7.089, 7.283], [5.356, 8.866, 6.538]]}}, "structure_relaxed_by_dft": {"cubic_cell_side_angstrom": 14.406, "positions_angstrom": {"Ge": [[6.736, 2.445, 11.984], [4.732, 7.922, 12.718], [12.225, 3.814, 7.184], [6.875, 4.87, 11.402], [14.077, 14.096, 12.114], [11.34, 13.168, 9.612], [4.84, 10.444, 4.328], [12.697, 5.292, 13.758], [9.49, 10.562, 11.351], [9.965, 13.773, 2.594], [3.511, 4.684, 0.193], [5.289, 2.859, 4.391], [7.509, 13.922, 2.964], [4.934, 8.929, 2.309], [2.714, 9.487, 11.997], [4.489, 1.633, 12.68], [0.247, 9.084, 8.863], [4.928, 12.41, 14.387], [6.205, 10.332, 8.929], [7.419, 1.526, 9.766], [13.535, 13.352, 8.343], [12.056, 2.168, 4.342], [8.618, 13.267, 7.252], [2.777, 9.636, 7.05], [7.966, 1.367, 13.868], [8.862, 13.874, 9.593], [0.199, 6.689, 7.739], [10.804, 10.805, 9.308], [6.552, 14.145, 0.695], [12.074, 1.423, 0.269], [10.983, 11.118, 13.225], [12.815, 7.454, 12.387], [2.239, 10.332, 1.268], [13.664, 3.038, 13.676], [6.627, 0.828, 4.82], [2.915, 7.508, 2.479], [10.692, 1.728, 2.224], [8.058, 3.024, 7.877], [1.876, 4.344, 4.399], [13.604, 1.981, 11.447], [8.665, 1.864, 5.765], [3.852, 3.132, 7.925], [12.041, 9.086, 14.159], [8.374, 9.518, 1.783], [14.001, 3.606, 3.133], [9.88, 4.715, 7.521], [12.18, 8.795, 9.085], [11.942, 12.974, 11.975], [12.822, 8.433, 2.116], [9.028, 8.215, 11.657]], "Sb": [[13.122, 13.46, 1.051], [1.29, 13.87, 14.238], [6.039, 13.242, 6.544], [10.754, 0.335, 6.383], [11.281, 8.44, 6.557], [5.904, 9.87, 14.36], [11.423, 12.547, 4.54], [1.046, 2.332, 9.503], [10.371, 0.577, 12.836], [2.699, 3.583, 12.1], [11.029, 2.511, 10.809], [11.016, 6.807, 10.45]], "Te": [[2.433, 5.847, 6.614], [9.59, 7.802, 14.262], [9.633, 4.151, 4.846], [10.342, 4.407, 12.842], [4.356, 4.864, 10.23], [4.829, 1.744, 0.893], [1.137, 2.7, 1.092], [14.198, 1.164, 7.167], [13.775, 11.388, 6.712], [0.842, 7.609, 11.184], [13.755, 4.735, 9.388], [1.339, 8.312, 4.447], [12.833, 6.103, 5.793], [6.091, 5.753, 13.854], [4.133, 5.354, 3.319], [0.799, 11.105, 13.499], [1.846, 6.906, 0.178], [2.968, 11.896, 5.484], [0.153, 10.495, 2.995], [2.89, 1.955, 5.124], [1.081, 13.227, 10.1], [9.278, 12.249, 0.473], [3.579, 10.649, 9.622], [7.282, 11.533, 4.087], [6.015, 4.295, 6.748], [13.666, 14.204, 3.729], [12.265, 5.253, 1.94], [7.447, 12.178, 11.124], [5.096, 0.671, 8.783], [4.018, 13.468, 12.131], [8.445, 2.925, 1.563], [9.089, 10.705, 7.276], [3.345, 12.687, 2.066], [6.563, 8.085, 10.618], [6.952, 7.463, 3.052], [10.595, 9.32, 3.362], [8.909, 7.155, 7.465], [5.318, 8.792, 6.356]]}}, "run_times": ["melt and quench on a learned NEP in LAMMPS, and an anneal on PET-MAD-S 1.6, 6 runs (100 atoms): 1,032 to 1,328 s each on 4 vCPUs (AMD EPYC).", "r²SCAN+rVV10 relaxation in VASP, 6 runs (100 atoms): 440 to 1,159 s each on 16 vCPUs (AMD EPYC, Intel Xeon).", "r²SCAN response to a field in VASP, 4 runs (100 atoms): 2,006 to 5,254 s each on 16 vCPUs (AMD EPYC, Intel Xeon).", "r²SCAN+rVV10 force constants in VASP, 4 runs (100 atoms): 454 to 908 s each on 16 vCPUs (AMD EPYC, Intel Xeon).", "r²SCAN+rVV10 elastic constants in VASP, 6 runs (100 atoms): 703 to 1,653 s each on 16 vCPUs (AMD EPYC, Intel Xeon).", "HSE06 levels in VASP, 4 runs (100 atoms): 150 to 199 s each on 16 vCPUs (AMD EPYC, Intel Xeon).", "r²SCAN optical spectrum in VASP, 4 runs (100 atoms): 377 to 794 s each on 16 vCPUs (AMD EPYC)."]}